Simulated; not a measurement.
{"formula": "VMoGaC", "space_group": "P-3m1", "property": "plasma frequency and Fermi velocity", "method": {"name": "r²SCAN", "program": "The DFT code and BoltzTraP2 26.3.1", "known_error": "In our tests on 28 metals, its plasma frequencies missed the measured ones by 13% in the median and were mostly too high, most of all in the magnets Fe and FeSn, at 1.7 and 2.6 times the measured."}, "notes": ["BoltzTraP2 interpolated the bands from 624 irreducible k-points. The sums over the Fermi surface are at 300 K, without spin–orbit coupling. The plasma frequency is Drude's, unscreened. All electrons are taken to have one mean free path λ, which isn't calculated. Correlations that make electrons heavier are left out."], "structure": {"cell": {"a": 2.975, "c": 13.021}, "sites": [["V", "2d", "1/3", "2/3", 0.0826], ["Mo", "2d", "1/3", "2/3", 0.4058], ["Ga", "2d", "1/3", "2/3", 0.7583], ["C", "1a", 0, 0, 0], ["C", "1b", 0, 0, 0.5]], "relaxed_in": "r²SCAN", "starting_structure": "a calculated one from the Open Quantum Materials Database"}, "values": {"plasma_frequency_eV": 4.2, "rms_fermi_velocity_1e5_m_per_s": 4.54, "resistivity_times_mean_free_path_1e-16_ohm_m2": 13.8, "lowest_plasma_frequency_eV": 1.96, "highest_plasma_frequency_eV": 4.96, "resistivity_times_mean_free_path_along_best_axis_1e-16_ohm_m2": 10.4, "resistivity_times_mean_free_path_along_worst_axis_1e-16_ohm_m2": 41.3}, "ground_state": {"method": "r²SCAN", "program": "dft", "energy_above_hull_meV_per_atom": 53, "magnetic_order": "none"}, "notes_on_the_results": {"notes": ["The plasma frequency is 4.96 eV in the ab plane and 1.96 along c, with a root mean square of 4.20. On their own k-mesh, these sums have 0.41 states per eV and atom at the Fermi level.", "The resistivity times λ is 10.4 × 10⁻¹⁶ Ω m² in the ab plane and 41.3 along c, with a harmonic mean of 13.8."]}, "run_times": {"this_property": ["r²SCAN single point with band energies, 2 runs (8 atoms, 441 k-points): 16 s (bands at 101 k-points) and 23 s (bands at 236 k-points) on 4 vCPUs (Intel Xeon).", "r²SCAN single point with band energies, 3 runs (8 atoms, 441 k-points): from 13 s (bands at 320 k-points) to 17 s (bands at 624 k-points) on 16 vCPUs (Intel Xeon), summing to 44 s.", "BoltzTraP2, band interpolation and Boltzmann transport, 3 runs (8 atoms, 7 bands): from 8 s (101 irreducible k-points) to 11 s (624 irreducible k-points) on 4 vCPUs (AMD EPYC), summing to 27 s.", "Together these used 16 vCPU-minutes."]}}